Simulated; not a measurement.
{"formula": "MgCuAl2", "space_group": "Cmcm", "property": "phonon-limited electrical resistivity", "method": {"name": "Harmonic phonons and their coupling to the electrons by linear response in r²SCAN, without spin–orbit coupling, and then the Boltzmann equation, whose result our own script scales to the converged plasma energy", "program": "dft", "known_error": "In our tests it gave 0.35 to 1.6 times the measured resistivities of 37 compounds, and typically 0.85 times."}, "notes": ["The mesh of phonons stands for a supercell 12 Å wide. The electrons' smearing of 0.4 eV, with which the phonons were calculated, can hide a weak charge-density wave. For the sums over the Fermi surface, the phonons and their coupling were interpolated onto a much denser mesh.", "The resistivity that is given without an axis is the inverse of the conductivity's mean over directions, the mean free path is a mean too, and the plasma energy a root mean square.", "In our tests on 20 superconductors, λ in r²SCAN was typically 1.5 times the value inferred from experiment."], "caution": "Some of these results are doubtful; see the notes after them.", "structure": {"cell": {"a": 3.989, "b": 9.224, "c": 7.052}, "sites": [["Mg", "4c", 0, 0.0653, 0.25], ["Cu", "4c", 0, 0.7807, 0.25], ["Al", "8f", 0, 0.3548, 0.0554]], "relaxed_in": "r²SCAN", "starting_structure": "a measured one from the Crystallography Open Database"}, "values": {"resistivity_300K_microohm_cm": 6.3, "resistivity_by_axis_300K_microohm_cm": {"a": 5.7, "b": 8.9, "c": 5.3}, "resistivity_rise_300K_percent_per_K": 0.4, "resistivity_77K_microohm_cm": 0.65, "resistivity_of_8nm_wire_along_best_of_three_axes_300K_microohm_cm": 15, "current_weighted_mean_free_path_300K_nm": 21, "drude_lifetime_300K_fs": 18, "electronic_thermal_conductivity_by_wiedemann_franz_300K_W_per_m_K": 120, "plasma_energy_eV": 6.5, "plasma_energy_by_axis_eV": {"a": 6.9, "b": 5.5, "c": 7.1}, "root_mean_square_fermi_speed_1e6_m_per_s": 1.01, "states_of_both_spins_at_fermi_level_per_eV_per_atom": 0.26, "electron_phonon_coupling_lambda": 0.26, "transport_electron_phonon_coupling": 0.24, "phonon_energy_below_which_half_of_the_transport_coupling_lies_meV": 29, "phonon_energy_below_which_half_of_the_resistivity_at_77K_lies_meV": 16}, "ground_state": {"method": "r²SCAN", "program": "dft", "energy_above_hull_meV_per_atom": 0, "magnetic_order": "none"}, "notes_on_the_results": {"notes": ["In μΩ cm, the resistivity is 1207 times the transport coupling, λ_tr, over the square of the plasma energy in eV, times 0.91 for how fully 300 K excites the phonons, and times 1.00 for the rest: the current favours the states that scatter least, and the bands change within kT of the Fermi level. The rise with temperature and the value at 77 K are by Ziman's formula, which at 77 K lay 10 to 80% above the full Boltzmann equation in our tests.", "The wire is a square one along c, the best of three directions at right angles, whose walls scatter every electron diffusely. Wires in other directions may differ: in our two tests on cubic metals, they gave up to 7% more in NiAl, and about twice as much in ReO₃.", "The mean free path isn't scaled to the converged plasma energy, and its convergence with the mesh for the Fermi surface wasn't checked. With an eighth of the points on the mesh for the Fermi surface, the resistivity comes out within 1%, and the wire's differs by under 1%. The full mesh's density of states is within 3% of the converged one. The phonons' own mesh wasn't refined. At q = (0, 0, 0.5), q = (0, 1, 0.5) and q = (0.5, 0.5, 0) in the reciprocal axes of the cell that is given, where a distortion would double the primitive cell, the phonons are merely interpolated, so an instability there could be missed."]}, "run_times": {"this_property": ["r²SCAN single point, 2 runs (8 atoms): 5 s (80 k-points) and 10 s (800 k-points) on 4 vCPUs.", "r²SCAN relaxation, 2 runs (8 atoms, 4 steps): 14 s (288 k-points) and 19 s (800 k-points) on 4 vCPUs (Intel Xeon 6975P-C).", "r²SCAN DFPT electron–phonon coupling with its ground state, Boltzmann resistivity and Eliashberg equations (8 atoms, 324 k-points, 12-point q-mesh, 6,144-point fine k- and q-mesh): 22 min on 60 vCPUs (AMD EPYC).", "Together these used 22 vCPU-hours."]}}